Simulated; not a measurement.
{"formula": "Ca2InAlO5", "space_group": "Cmc2_1", "property": "effective masses", "method": {"name": "r²SCAN without spin–orbit coupling or phonons, as the bare bands' conductivity masses, averaged over each edge's carriers at 300 K", "program": "The DFT code and BoltzTraP2 26.3.1", "known_error": "We have no test on bands as narrow as its holes', whose masses depend strongly on the functional, and whose real carriers often hop as small polarons, while in our tests the electrons' masses of 12 semiconductors were 8% off HSE06's."}, "notes": ["A carrier's mass is the harmonic mean over directions.", "The distance to the next band is the least at one k-point, among the states within 0.1 eV of the edge.", "Coordinates of k are in the reciprocal axes of the conventional cell.", "The remaining notes are on the crystal's structure and ground state.", "The gap in r²SCAN is typically 20 to 30% too narrow, by our tests."], "values": {"electron_mass_mₑ": 0.39, "electron_masses_by_direction_mₑ": {"along a": 0.35, "along b": 0.41, "along c": 0.42}, "electron_density_of_states_mass_mₑ": 0.38, "effective_density_of_conduction_states_at_300_K_per_cm3": 6e+18, "conduction_bottom_at": "Γ", "distance_to_the_next_conduction_band_eV": 1.18, "hole_mass_mₑ": 3.6, "hole_masses_by_direction_mₑ": {"along c": 1.9, "along a": 4.4, "along b": 11}, "hole_density_of_states_mass_mₑ": 6.6, "effective_density_of_valence_states_at_300_K_per_cm3": 4.2e+20, "valence_top_at": "near k = (0.38, 1, 0)", "distance_to_the_next_valence_band_eV": 0.07}, "structure": {"cell": {"a": 3.238, "b": 12.924, "c": 10.395}, "sites": [["Ca", "4a", 0, 0.094, 0], ["Ca", "4a", 0, 0.1472, 0.372], ["In", "4a", 0, 0.2156, 0.6545], ["Al", "4a", 0, 0.4749, 0.2334], ["O", "4a", 0, 0.0447, 0.6563], ["O", "4a", 0, 0.2748, 0.0123], ["O", "4a", 0, 0.3232, 0.2845], ["O", "4a", 0, 0.3802, 0.6815], ["O", "4a", 0, 0.49, 0.8981]], "relaxed_in": "r²SCAN", "starting_structure": "a calculated one from the Alexandria database"}, "ground_state": {"method": "r²SCAN", "program": "dft", "energy_above_hull_meV_per_atom": 56, "magnetic_order": "none"}, "run_times": {"this_property": ["r²SCAN single point with band energies, 6 runs (18 atoms, 81 k-points): from 12 s (bands at 54 k-points) to 33 s (bands at 252 k-points) on 16 vCPUs (AMD EPYC), summing to 1.9 min.", "r²SCAN single point with band energies (18 atoms, 81 k-points, bands at 1 k-point): 18 s on 4 vCPUs (AMD EPYC).", "BoltzTraP2, band interpolation and Boltzmann transport (18 atoms, 7 bands, 621 irreducible k-points): 18 s on 4 vCPUs (AMD EPYC).", "Together these used 34 vCPU-minutes."]}}